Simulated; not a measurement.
{"formula": "BaRhAuBi2", "space_group": "P2_1/m", "property": "Mössbauer parameters", "of": {"nucleus": "197Au"}, "method": {"name": "r²SCAN+rVV10", "program": "dft", "known_error": "Those of linear gold(I) were 11 to 38% too small, and those of square-planar gold(III) up to 1.9 mm/s off, most of all where the measured one is near zero."}, "notes": ["Spin–orbit coupling is left out, which can move the gradients at and beside Au and Bi. In our tests it moved some heavy elements' by next to nothing, and Bi's in Bi₂Se₃ by over half."], "values": {"sites": {"Au": {"isomer_shift_mm_per_s": null, "quadrupole_splitting_mm_per_s": -0.53, "Vzz_1e21_V_per_m2": -4.98, "asymmetry": 0.16, "Vzz_axis": "at 42° to its shortest bond (to Bi)"}}}, "structure": {"cell": {"a": 4.943, "b": 4.915, "c": 10.831, "beta": 91.05}, "sites": [["Ba", "2e", 0.2401, 0.25, 0.2435], ["Rh", "2e", 0.2532, 0.25, 0.611], ["Au", "2e", 0.7886, 0.25, 1], ["Bi", "2e", 0.2824, 0.25, 0.857], ["Bi", "2e", 0.7492, 0.25, 0.5003]], "relaxed_in": "r²SCAN+rVV10", "starting_structure": "a calculated one from the Open Quantum Materials Database"}, "ground_state": {"method": "r²SCAN+rVV10", "program": "dft", "energy_above_hull_meV_per_atom": 56, "magnetic_order": "none"}, "notes_on_the_results": {"notes": ["The parameters are for atoms at rest. Velocities are for the γ ray of 77.3 keV. The splitting has the sign of eQVzz, for the ground level's tabulated quadrupole moment Q of +547 mb (Stone, IAEA, INDC(NDS)-0833, 2021).", "At Au the isomer shift comes out as +2.27 mm/s.", "By Löwdin's projections in the DFT code, Au's d orbitals hold 9.72 electrons, and dxy + dx²−y² − (dxz + dyz)/2 − dz² is +0.01, with z along the axis of Vzz. These counts move charge from anions to cations, so they compare only between sites with like neighbours, and to about 0.03 electron. A positive imbalance makes Vzz more positive, but uneven p orbitals, which aren't counted, often outweigh it.", "The isomer shift is against a source in Pt, from the density at the nucleus by a straight line that is fitted to the measured shifts of 12 sites. It misses those by nearly a fifth of their range, so the shift isn't given as a value."]}, "run_times": {"this_property": ["r²SCAN+rVV10 single point with electric field gradients (10 atoms, 1,560 k-points): 1.8 min on 16 vCPUs (Intel Xeon).", "r²SCAN+rVV10 single point with electric field gradients on a coarser k-mesh as a check (10 atoms, 726 k-points): 1.8 min on 4 vCPUs (Intel Xeon).", "r²SCAN+rVV10 single point (10 atoms, 360 k-points): 29 s on 16 vCPUs (Intel Xeon).", "Together these used 44 vCPU-minutes."]}}